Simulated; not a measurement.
{"title": "Diffusion of Na through OsAl, by Al vacancies", "series": ["Guests in OsAl, on the Al site", "Na in intermetallic compounds, on a host atom's site"], "method": "Plane-wave PAW DFT in our DFT code, in a neutral periodic cell of the ideal crystal, of fixed size, at 0 K, with no zero-point energy or spin–orbit coupling. The learned potentials PET-MAD-S 1.6 and PET-OMat-S 1.0 proposed starting structures, and give none of the values. r²SCAN relaxed them with quicker settings: a 2×2×2 k-mesh, a smearing of 0.2 eV, coarser grids, larger cores for a host's late metals, and plane waves that fade out around 390 eV. r²SCAN's energies are single points at those structures, on a 5×5×5 mesh (interpolated from a coarser one) with that cutoff at 570 eV and a search for lower electronic and magnetic states, and are extrapolated from a smearing of 0.1 eV to none. PBEsol, RPBE and optB86b-vdW gave single points on the coarse mesh, with spin only where r²SCAN has moments and with those structures stretched to each one's own lattice, and take r²SCAN's correction for the mesh.", "search": "As the barrier was high, each potential led a search of its own. In the one that is kept, the potential found 15 forms and tried 98 paths between them. Over both, r²SCAN made 49 relaxations, screened the saddles that could matter by single points, and made 18 climbing-image elastic bands, from bent starts. No saddle's vibrations were calculated. The search allows one vacancy, within 5.4 Å of the guest, and at most one host atom on a wrong site, so it leaves out clusters of vacancies. This is diffusion through the perfect lattice, while in a real film grain boundaries are often much faster.", "definitions": "The migration barrier is the highest saddle of the lowest path found on which the guest can travel without end, over the defect's lowest form. The pair has to travel as a whole, so the vacancy must also get round the guest, or leave it and come back. A binding energy is positive where the two attract. The activation energies are the highest saddle over the lone guest on its site, with and without the cost of making the vacancy, and hold at low temperature while few guests are paired. But where a vacancy costs less than the binding energy, most guests on these sites are paired in equilibrium, so the one with equilibrium vacancies counts from the pair, and equals the migration barrier. Clusters aren't allowed for. A guest that prefers another sort of site has to pay that difference too. A removed host atom goes to a reservoir at either of two limits. Each is where the host meets that pure element (hexagonal close-packed Os; face-centred cubic Al) or, if that comes first, where the other element's vacancies cost nothing. Each method has its own limits, which are named as in r²SCAN. These are outer bounds, which ignore antisites, the host's other compounds and any that the guest would form. A relaxation volume is by how much the defect would swell a free crystal, and directions are on the conventional cell's three axes.", "known_errors": "Against measurements, the main method's activation energies with equilibrium vacancies, taken at a pure element's chemical potential or midway between the two and not at these records' narrower limits, were 51% off on average (2.25 eV, and at worst 101% too high, for Mo in MoSi₂) for 10 cases in TiC, ZrC, NbC, NiAl, MoSi₂, TiSi₂, CoSi₂ and TiN, and 9 were too high. That misses our mark for the values. The other functionals erred alike. The cell's size and the search's limits explain a part. The rest, which wasn't tested, is probably that real samples are off stoichiometry, and diffuse by clusters of defects or along boundaries. So diffusion in a real film may be many decades faster. The barrier wasn't checked apart from the other terms. In tests, a final mesh 1.6 times as dense moved 9 barriers by 0.01 eV on average (0.4% of their size, and 0.03 eV at most), and 21 vacancies' formation energies by 0.03 eV on average (1.4% of their size, and 0.13 eV at most). Cells of twice the size moved 14 barriers by 0.09 eV on average (3.0% of their size, and 0.39 eV at most), and 12 vacancies' formation energies by 0.07 eV on average (2.3% of their size, and 0.29 eV at most). VASP in our DFT code's place moved 7 barriers by 0.01 eV on average (0.3% of their size, and 0.02 eV at most), and 4 vacancies' formation energies by 0.01 eV on average (0.3% of their size, and 0.02 eV at most). The search can miss a lower path or form. Of 53 routes that a test searched again, twice as hard and with other potentials, 4 ended with a saddle or a resting form over 0.1 eV lower, and 2 with one that much higher, by up to 23% of the barrier. Binding energies are less sure in proportion. The denser mesh moved 7 of them by 0.03 eV on average (9% of their size, and 0.06 eV at most), and the larger cells moved 10 by 0.04 eV (10%, and 0.14 eV at most).", "doubts": ["Some of these results are doubtful; see the notes after them."], "host": {"name": "OsAl", "structure": "CsCl type", "space_group": "Pm-3m (221)", "r²SCAN lattice constants, Å": [2.998, 2.998, 2.998], "r²SCAN bulk modulus, GPa": 253, "supercell": "108 sites, at least 12.72 Å from their images", "formation energy, eV per atom": {"r²SCAN": -0.44, "PBEsol": -0.35, "RPBE": -0.36, "optB86b-vdW": -0.37}, "r²SCAN mean Bader charges, e": {"Os": -2.29, "Al": 2.29}, "r²SCAN chemical potentials, in eV from the pure elements'": {"Os-rich": {"Os": 0.0, "Al": -0.89}, "Al-rich": {"Os": -0.89, "Al": 0.0}}}, "values": {"migration barrier, eV": {"r²SCAN": 3.67, "PBEsol": 3.51, "RPBE": 3.29, "optB86b-vdW": 3.39}, "vacancy's formation energy, eV": {"against pure Al": {"r²SCAN": 3.09, "PBEsol": 3.01, "RPBE": 2.78, "optB86b-vdW": 2.98}, "Os-rich": {"r²SCAN": 2.2, "PBEsol": 2.31, "RPBE": 2.06, "optB86b-vdW": 2.25}, "Al-rich": {"r²SCAN": 3.09, "PBEsol": 3.01, "RPBE": 2.78, "optB86b-vdW": 2.98}}, "activation energy with equilibrium vacancies, eV": {"Os-rich": {"r²SCAN": 5.13, "PBEsol": 5.11, "RPBE": 4.65, "optB86b-vdW": 4.99}, "Al-rich": {"r²SCAN": 6.02, "PBEsol": 5.82, "RPBE": 5.38, "optB86b-vdW": 5.73}}, "the lone vacancy": "It rebuilds itself, which gains 1.41 eV in r²SCAN with the quicker settings. Empty or shared site: Os. An atom of Os stands on a site of Al.", "binding energy of the lowest pair, eV": {"r²SCAN": 0.74, "PBEsol": 0.7, "RPBE": 0.7, "optB86b-vdW": 0.64}, "activation energy at a fixed concentration of vacancies, eV": {"r²SCAN": 2.93, "PBEsol": 2.81, "RPBE": 2.6, "optB86b-vdW": 2.74}, "the path's highest hop that moves the guest": {"in which": "an atom of Al moves 3.14 Å and the guest moves 2.12 Å", "its top over the lowest pair, eV": {"r²SCAN": 3.67, "PBEsol": 3.51, "RPBE": 3.29, "optB86b-vdW": 3.39}}, "directions": "That barrier is for travel in all three dimensions.", "agreement": "r²SCAN, PBEsol, RPBE and optB86b-vdW put the migration barrier from 3.29 to 3.67 eV, a spread of 10% of r²SCAN's value."}, "rates": {"about": "Each is log₁₀ of a rate in s⁻¹, as ν exp(−E/kT) with that functional's energy. ν is 7 THz, the frequency in a sine-shaped well of the limiting hop's r²SCAN height, length and mass. That leaves out the entropy and the number of equivalent hops, which can add two or more decades, and an error of 0.1 eV is 0.75 decades at 400 °C.", "one pair's passages over the highest saddle": {"100 °C": {"r²SCAN": -36.7, "PBEsol": -34.5, "RPBE": -31.7, "optB86b-vdW": -32.9}, "400 °C": {"r²SCAN": -14.6, "PBEsol": -13.4, "RPBE": -11.8, "optB86b-vdW": -12.5}, "800 °C": {"r²SCAN": -4.4, "PBEsol": -3.6, "RPBE": -2.6, "optB86b-vdW": -3.1}}}, "the lowest form, in r²SCAN": {"form": "The guest is on a site of Al, 0.34 Å from its centre. Empty or shared site: Os (2.3 Å from the guest). An atom of Os (3.7 Å from the guest) stands on a site of Al.", "guest's nearest atoms' distances, Å": {"Os": [2.64, 2.65, 2.65, 2.73, 2.73, 2.73, 2.92], "Al": [2.84, 2.84, 2.84, 3.19, 3.2, 3.2]}, "guest's Bader charge, e": 0.74, "guest's Bader volume, Å³": 6.4, "guest's moment, μB": 0.0, "relaxation volume, Å³": 3.1, "atoms around the guest (x y z from it, Å)": "Os -1.38 -1.78 1.38; Os 1.84 1.35 1.34; Os -1.35 1.36 -1.83; Os 1.69 1.32 -1.69; Os -1.32 -1.70 -1.69; Os 1.70 -1.69 1.31; Al -2.82 -0.22 -0.22; Al 0.24 -0.22 2.82; Al 0.22 2.83 -0.21; Os 1.69 -1.68 -1.69; Al 0.21 -0.21 -3.18; Al 3.18 -0.21 -0.20; Al 0.22 -3.19 -0.21"}, "the highest saddle, in r²SCAN": {"on a hop in which": "an atom of Al moves 3.14 Å and the guest moves 2.12 Å", "guest's nearest atoms' distances, Å": {"Al": [2.42, 2.59, 2.61, 2.68, 2.7, 2.74], "Os": [2.66, 2.84, 2.92, 2.96, 3.05]}, "guest's Bader charge, e": 0.71, "guest's Bader volume, Å³": 6.5, "guest's moment, μB": 0.0, "relaxation volume, Å³": 8.3, "atoms around the guest (x y z from it, Å)": "Al 1.65 -1.77 0.08; Al -1.55 1.38 -1.54; Al 1.58 1.47 -1.47; Os -1.36 -1.64 1.59; Al -1.53 1.37 1.71; Al 1.56 1.45 1.66; Al -1.59 -1.71 -1.43; Os 0.00 2.84 0.09; Os 0.12 -0.26 -2.90; Os -2.96 -0.19 0.13; Os 0.06 -0.23 3.04; Os 3.18 0.02 0.10; Os -0.14 -3.30 0.08"}, "path": {"about": "Energies here are r²SCAN's with the quicker settings, over form A, which is the lowest with the final ones. These hops can be repeated without end, and each round advances the guest by 2.12 Å along [0 1 1] on average.", "forms": {"A": {"energy, eV": 0.0, "form": "The guest is on a site of Al, 0.34 Å from its centre. Empty or shared site: Os (2.3 Å from the guest). An atom of Os (3.7 Å from the guest) stands on a site of Al."}, "B": {"energy, eV": 0.52, "form": "The guest is on a site of Os, 0.33 Å from its centre. Empty or shared site: Al (2.3 Å from the guest). An atom of Os (2.6 Å from the guest) stands on a site of Al."}, "C": {"energy, eV": 1.95, "form": "The guest is on a site of Al, 0.08 Å from its centre. Empty site: Al (4.2 Å from the guest)."}, "D": {"energy, eV": 1.6, "form": "The guest is on a site of Os, 0.3 Å from its centre. Empty or shared sites: Al (2.8 Å from the guest), Al (2.8 Å from the guest), Os (3.3 Å from the guest). An atom of Os (2.6 Å from the guest) lies off the sites, 2.5 Å from an atom of Os. An atom of Os (2.6 Å from the guest) lies off the sites, 2.5 Å from an atom of Os."}}, "hops": [{"from": "A", "to": "B", "in which": "an atom of Al moves 3.14 Å and the guest moves 2.12 Å", "top, eV": 3.75}, {"from": "B", "to": "A", "in which": "an atom of Al moves 3.14 Å and the guest moves 2.12 Å", "top, eV": 3.75}, {"from": "A", "to": "C", "in which": "an atom of Os moves 1.97 Å", "top, eV": 2.18}, {"from": "C", "to": "A", "in which": "an atom of Os moves 1.97 Å", "top, eV": 2.18}, {"from": "A", "to": "D", "in which": "the guest moves 2.44 Å and an atom of Os moves 1.75 Å", "top, eV": 1.91}, {"from": "D", "to": "A", "in which": "the guest moves 2.44 Å and an atom of Os moves 1.75 Å", "top, eV": 1.91}]}, "notes_on_the_results": {"doubts": ["With the quicker settings r²SCAN also found a structure 0.32 eV under the lowest pair, in which two or more host atoms are on wrong sites. It isn't counted."]}, "run_times": ["r²SCAN relaxation of the perfect supercell, in our DFT code (108 atoms): 31 s on 16 vCPUs (AMD EPYC).", "r²SCAN single points at the full cutoff, on the fine mesh with a search for lower electronic states, and on the coarse mesh, in our DFT code, 6 runs (107 to 108 atoms): 37 to 59 s each on one H100.", "single points in PBEsol, RPBE, optB86b-vdW, in our DFT code, 4 runs (107 to 108 atoms): 12 to 37 s each on one H100.", "relaxations of a reference crystal or molecule in each functional, in our DFT code, 8 runs (1 to 2 atoms): 6 to 22 s each on 8 vCPUs (AMD EPYC).", "a search for forms and paths with the learned potential PET-MAD-S 1.6, which only proposes structures (107 atoms): 1,140 s on 8 vCPUs (AMD EPYC).", "a stretch of the search for the lowest path, which is many r²SCAN relaxations and elastic bands, in our DFT code, 2 runs (107 atoms): 270 s each on one H100.", "a search for forms and paths with the learned potential PET-OMat-S 1.0, which only proposes structures (107 atoms): 836 s on 8 vCPUs (AMD EPYC).", "a search for single sites' forms with the learned potential PET-MAD-S 1.6, which only proposes structures, 2 runs (107 to 108 atoms): 52 to 162 s each on 4 vCPUs (Intel Xeon).", "r²SCAN relaxations of one site, in our DFT code, 2 runs (107 to 108 atoms): 59 to 82 s each on 8 vCPUs (AMD EPYC, AMD EPYC 9755)."]}